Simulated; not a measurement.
{"material": "amorphous La₅₁Ti₄₉ oxide", "family": "optical oxide films and glasses", "design": {"base": "Ti", "second": "La", "second_percent": 51, "third": null, "third_percent": 0, "fourth": null, "fourth_percent": 0}, "nominal_atomic_percent": {"La": 18.58, "O": 63.57, "Ti": 17.85}, "method": "One cell of this glass, which learned potentials quenched from the melt and DFT then relaxed. One cell's values scatter about the glass's. Springs kept the hot anions from pairing. So fast a quench leaves more disorder than a real glass has, and the composition may really crystallise or unmix. VASP then calculated the cells in r²SCAN+rVV10 at one k-point, without spin. A learned potential proposes how the ions follow a strain or a field, and directions in which it slides are pinned. That can leave one cell's modulus a fifth too high. The moduli are Voigt's averages, an upper bound. Neighbours are counted within 1.32 times the cation's usual distance to its three nearest anions, and their means are over the cations. The mean bond length averages each kind of bond's median. The formation energy is from the elements' crystals and molecules, with no correction. The electrons' responses are plain r²SCAN's. The spectrum is of independent electrons on a finer mesh, with the empty bands raised by HSE06's shift. Tauc's line is fitted where α is 30,000 to 200,000 per cm, and no gap is given where it ends well below the cells' lowest transitions. The index is at 633 nm, from ε∞ in a finite field, with that spectrum's dispersion.", "check_against_measurements": {"summary": "Against measurements on dense films and bulk glasses of oxides and oxynitrides, this method's mean error, and its root-mean-square error in a change, were: density 1% low and 5% (45 cases); Young's modulus 18% low and 21% (29 cases); index 1% high and 3% (34 cases); dielectric constant κ 3% low and 37% (76 cases); Tauc gap 13% low and 23% (31 cases, and 1 with no value). Over amorphous materials of all sorts, they were 1% high and 2% for 50 bond lengths, and 1% high and 13% for 53 coordination numbers. No formation energy or thermal conductivity was compared.", "properties": {"density": {"bar": "met", "least_change_taken_as_resolved": "12%"}, "Young's modulus": {"bar": "missed, with an error in a change of 21% (23% among films), against a bar of 11% and 64% for predicting no change", "least_change_taken_as_resolved": "26%"}, "refractive index": {"bar": "missed, with an error in a change of 4.1% among films, against a bar of 3.5% and 19% for predicting no change", "least_change_taken_as_resolved": "7%"}, "dielectric constant κ": {"bar": "missed, with an error in a change of 37% (45% among films), against a bar of 15% and 90% for predicting no change", "least_change_taken_as_resolved": "57%"}, "Tauc gap": {"bar": "missed, with an error in a change of 23%, against a bar of 9% and 39% for predicting no change", "least_change_taken_as_resolved": "26%"}, "mean bond length": {"bar": "missed, with an error in a change of 2.7% among films, against a bar of 2% and 22% for predicting no change", "least_change_taken_as_resolved": "4%"}, "mean coordination number": {"bar": "missed, with an error in a change of 13% (15% among films), against a bar of 10% and 69% for predicting no change", "least_change_taken_as_resolved": "17%"}}}, "known_limit": "In the comparison with measurements, five of nine films with much La or Zr had a calculated κ of 1.6 to 1.8 times the measured one, though two of LaLuO₃ had a third too little. So a rise in κ that comes from adding either may not be real.", "atoms_in_the_cell": {"La": 18, "O": 63, "Ti": 18}, "density_g_per_cm3": 5.128, "youngs_modulus_gpa": 84.321, "mean_coordination": 6.056, "mean_bond_length_angstrom": 2.25, "formation_energy_ev_per_atom": -3.616, "static_dielectric_constant": 20.277, "refractive_index": 2.117, "tauc_gap_ev": 4.763, "bulk_modulus_gpa": 83.831, "shear_modulus_gpa": 31.643, "electronic_dielectric_constant": 4.307, "hse06_gap_between_levels_at_gamma_ev": 4.784, "failures": [], "structure_from_the_learned_potential": {"cubic_cell_side_angstrom": 11.242, "positions_angstrom": {"La": [[8.812, 4.893, 2.771], [5.865, 10.612, 5.238], [7.235, 8.763, 9.239], [9.22, 10.351, 6.504], [1.786, 11.088, 6.727], [9.338, 11.179, 1.123], [2.876, 9.364, 10.568], [6.386, 1.992, 2.444], [7.791, 3.459, 7.643], [3.257, 8.92, 3.342], [3.991, 2.878, 7.045], [1.167, 7.247, 6.947], [0.63, 3.152, 1.764], [10.674, 5.944, 10.479], [0.19, 3.595, 7.322], [6.315, 5.213, 11.123], [10.921, 8.086, 3.254], [4.78, 4.877, 3.316]], "O": [[6.602, 4.208, 1.929], [7.473, 3.786, 9.911], [7.303, 6.66, 1.982], [10.032, 3.961, 9.153], [2.377, 1.835, 5.529], [4.2, 9.889, 1.238], [5.902, 7.434, 7.705], [8.474, 8.905, 2.481], [8.559, 1.625, 9.19], [7.629, 8.806, 5.305], [3.91, 4.129, 9.326], [7.997, 0.54, 4.897], [4.81, 9.455, 8.946], [8.948, 6.801, 4.266], [1.29, 5.371, 8.862], [1.681, 1.304, 2.899], [2.134, 2.531, 11.163], [5.643, 4.502, 6.784], [10.798, 0.504, 5.306], [4.021, 2.44, 2.098], [3.123, 0.379, 9.767], [10.517, 5.95, 6.8], [4.047, 4.816, 0.839], [10.54, 8.429, 5.65], [0.419, 7.984, 9.51], [3.433, 6.621, 7.647], [2.481, 4.123, 3.382], [9.83, 4.101, 0.663], [6.396, 11.227, 10.144], [0.798, 10.625, 10.564], [10.209, 1.531, 2.974], [6.99, 11.131, 1.845], [10.982, 10.402, 8.012], [5.511, 2.527, 11.207], [11.033, 4.493, 3.73], [6.777, 10.599, 7.5], [9.531, 2.713, 6.241], [3.371, 6.899, 10.563], [1.321, 1.77, 8.345], [5.793, 8.96, 3.267], [8.206, 6.74, 10.539], [9.972, 6.93, 1.374], [7.922, 5.763, 6.731], [1.514, 10.115, 4.487], [10.845, 1.715, 11.024], [2.457, 9.077, 7.866], [4.248, 8.881, 5.793], [1.894, 8.124, 1.364], [11.004, 10.262, 2.457], [8.971, 8.252, 7.736], [4.171, 0.167, 3.845], [3.735, 6.754, 2.563], [8.108, 1.899, 0.478], [1.241, 5.386, 0.854], [1.836, 4.732, 6.116], [6.629, 8.599, 0.288], [6.148, 6.477, 4.597], [5.893, 1.928, 8.439], [4.253, 0.379, 7.015], [9.307, 9.427, 10.663], [8.064, 3.027, 3.903], [4.763, 2.745, 4.647], [1.488, 6.936, 4.389]], "Ti": [[10.86, 9.557, 9.609], [9.464, 2.82, 10.529], [5.951, 9.696, 1.551], [1.377, 5.09, 4.397], [5.377, 0.062, 8.454], [6.221, 6.153, 6.412], [3.853, 3.07, 0.395], [3.313, 1.766, 3.923], [0.442, 0.197, 3.665], [2.665, 6.473, 1.071], [6.944, 1.724, 10.183], [8.349, 7.697, 0.924], [3.027, 5.656, 9.189], [4.176, 8.383, 7.512], [1.528, 1.156, 10.042], [9.28, 7.127, 6.263], [7.408, 7.883, 3.776], [9.243, 1.831, 4.62]]}}, "structure_relaxed_by_dft": {"cubic_cell_side_angstrom": 11.227, "positions_angstrom": {"La": [[8.806, 4.892, 2.765], [5.865, 10.6, 5.221], [7.22, 8.746, 9.236], [9.214, 10.33, 6.486], [1.778, 11.069, 6.707], [9.315, 11.156, 1.15], [2.843, 9.342, 10.55], [6.389, 1.996, 2.425], [7.756, 3.463, 7.621], [3.262, 8.898, 3.348], [3.963, 2.849, 7.036], [1.167, 7.235, 6.939], [0.625, 3.137, 1.763], [10.65, 5.943, 10.457], [0.178, 3.584, 7.328], [6.299, 5.232, 11.111], [10.914, 8.063, 3.253], [4.786, 4.863, 3.312]], "O": [[6.601, 4.224, 1.922], [7.443, 3.796, 9.884], [7.306, 6.663, 1.989], [10.012, 3.97, 9.148], [2.377, 1.818, 5.502], [4.167, 9.882, 1.226], [5.89, 7.407, 7.715], [8.485, 8.903, 2.471], [8.542, 1.639, 9.162], [7.614, 8.812, 5.282], [3.923, 4.136, 9.317], [7.985, 0.55, 4.908], [4.801, 9.438, 8.943], [8.941, 6.79, 4.275], [1.286, 5.36, 8.853], [1.682, 1.294, 2.878], [2.133, 2.528, 11.152], [5.598, 4.502, 6.715], [10.795, 0.52, 5.302], [4.029, 2.434, 2.094], [3.13, 0.381, 9.771], [10.501, 5.938, 6.822], [4.035, 4.811, 0.842], [10.531, 8.414, 5.654], [0.441, 7.995, 9.527], [3.427, 6.607, 7.644], [2.48, 4.109, 3.376], [9.809, 4.098, 0.669], [6.384, 11.213, 10.134], [0.79, 10.627, 10.551], [10.202, 1.527, 2.965], [6.973, 11.114, 1.856], [10.964, 10.408, 8.011], [5.509, 2.531, 11.191], [11.028, 4.491, 3.738], [6.778, 10.583, 7.483], [9.507, 2.72, 6.236], [3.367, 6.896, 10.56], [1.385, 1.792, 8.316], [5.789, 8.938, 3.235], [8.205, 6.744, 10.518], [9.965, 6.915, 1.371], [7.897, 5.752, 6.71], [1.51, 10.093, 4.483], [10.834, 1.728, 11.007], [2.453, 9.059, 7.855], [4.262, 8.848, 5.777], [1.874, 8.103, 1.381], [10.979, 10.236, 2.47], [8.948, 8.236, 7.729], [4.167, 0.147, 3.826], [3.727, 6.734, 2.574], [8.096, 1.896, 0.47], [1.239, 5.367, 0.846], [1.844, 4.701, 6.125], [6.599, 8.571, 0.291], [6.146, 6.48, 4.57], [5.872, 1.924, 8.417], [4.243, 0.363, 7.004], [9.285, 9.437, 10.654], [8.054, 3.021, 3.888], [4.771, 2.716, 4.632], [1.498, 6.925, 4.411]], "Ti": [[10.839, 9.559, 9.605], [9.449, 2.818, 10.521], [5.917, 9.691, 1.532], [1.387, 5.074, 4.404], [5.377, 0.053, 8.439], [6.197, 6.151, 6.391], [3.854, 3.063, 0.393], [3.323, 1.749, 3.904], [0.444, 0.196, 3.659], [2.654, 6.461, 1.079], [6.929, 1.727, 10.148], [8.351, 7.697, 0.929], [3.021, 5.652, 9.186], [4.174, 8.37, 7.501], [1.539, 1.161, 10.022], [9.271, 7.11, 6.265], [7.395, 7.869, 3.765], [9.234, 1.836, 4.617]]}}, "run_times": ["melt and quench on the learned potential PET-MAD-S 1.6, 6 runs (96 to 99 atoms): 5,358 to 8,817 s each on 4 vCPUs (AMD EPYC, Intel Xeon).", "r²SCAN+rVV10 relaxation in VASP, 6 runs (96 to 99 atoms): 507 to 3,261 s each on 16 vCPUs (AMD EPYC, Intel Xeon).", "r²SCAN response to a field in VASP, 4 runs (96 to 99 atoms): 2,466 to 3,696 s each on 16 vCPUs (AMD EPYC).", "r²SCAN+rVV10 force constants in VASP, 4 runs (96 to 99 atoms): 805 to 1,893 s each on 16 vCPUs (AMD EPYC, Intel Xeon).", "r²SCAN+rVV10 elastic constants in VASP, 6 runs (96 to 99 atoms): 1,352 to 4,279 s each on 16 vCPUs (AMD EPYC, Intel Xeon).", "HSE06 levels in VASP, 4 runs (96 to 99 atoms): 352 to 759 s each on 16 vCPUs (AMD EPYC, Intel Xeon).", "r²SCAN optical spectrum in VASP, 4 runs (96 to 99 atoms): 988 to 1,725 s each on 16 vCPUs (AMD EPYC, Intel Xeon)."]}